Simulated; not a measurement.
{"formula": "NiAuAl2", "space_group": "P4/mmm", "property": "Bader charges", "method": {"name": "r²SCAN, with Bader's analysis of the density", "program": "our DFT code", "known_error": "In our tests on over 100 crystals, our DFT code's and VASP's mean charges of an element differed by 0.01 e in the median, and by about 0.3 e at most, in perchlorates, where our DFT code's match a calculation with all the electrons."}, "notes": ["A Bader charge is not an oxidation state: in a salt it's usually smaller, and in an alloy it also counts how the atoms share the space.", "Our own script averages the atoms' charges, and gives any maximum of the density on a bond between two like atoms of a non-metal or metalloid to those atoms.", "Electrons between the atoms, as in an electride, count as an atom's unless the density has a maximum there.", "The values leave out spin–orbit coupling."], "values": {"mean_charges_e": {"Ni": -1.89, "Au": -1.64, "Al": 1.77}, "mean_basin_volumes_Å3": {"Ni": 18.5, "Au": 23.4, "Al": 6.7}}, "structure": {"cell": {"a": 2.964, "c": 6.3}, "sites": [["Ni", "1a", 0, 0, 0], ["Au", "1b", 0, 0, 0.5], ["Al", "2h", 0.5, 0.5, 0.2171]], "relaxed_in": "r²SCAN", "starting_structure": "a calculated one from the Alexandria database"}, "ground_state": {"method": "r²SCAN", "program": "our DFT code", "energy_above_hull_meV_per_atom": 78, "magnetic_order": "none"}, "run_times": {"this_property": ["Our DFT code, r²SCAN single point with Bader charges (4 atoms, 3,584 k-points): 16 s on 4 vCPUs (Intel Xeon)."]}}